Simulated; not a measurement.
{"formula": "C3H5CuN4S", "space_group": "P2_1/c", "property": "orbital make-up of the electronic states", "method": {"name": "r²SCAN+rVV10, with Löwdin's projections of the states", "program": "our DFT code", "known_error": "In our tests on 61 crystals, our DFT code and VASP agreed within 0.05 eV on a centre and 1 point on a share nine times in ten, but another choice of orbitals often changes a share by 10 to 60% of itself, and typically moves a centre by 0.1 eV, or by 0.3 for an early metal's d and 0.7 for a metal's p."}, "notes": ["Our DFT code projects the states on free atoms' orbitals, made orthogonal by Löwdin's method, and our own script averages over energy, so counts and shares are approximate.", "A shell's centre is the mean energy of the middle 80% of its filled states, over all its element's atoms, and its marks are the means around their 10% and 90% points. Its count includes its share of the bonds, so a formally empty shell has one too.", "What a shell has below the lowest energy that is counted, as in the 2s bands of N, O and F, is left out, so its count can be short.", "Energies are from the valence-band top, and states are counted down to −12 eV. A shell may have gaps between its marks, so its centre is a mean and needn't be a level. Weight in a distant band can pull a mark far out, and the centre too.", "The shares of the highest filled and the lowest empty state are means over any states that are degenerate with them. Those within 0.3 eV can differ, since a flatter band nearby can outweigh that state.", "The rest of the states lies in shells that aren't named, such as most elements' outer s, or in no orbital, as between the atoms. Most metals' empty p shells aren't projected on, so their neighbours' counts and shares take in part of that weight.", "The remaining notes are on the crystal's structure and ground state.", "r²SCAN+rVV10 puts Cu's and Ag's filled d levels too high, so such a compound's gap is typically 0.6 to 1.1 eV too narrow, and can close."], "values": {"filled_shells": {"Cu 3d": {"electrons_per_atom": 9.7, "centre_eV": -1.04, "lower_mark_eV": -3.5, "upper_mark_eV": -0.3}, "C 2p": {"electrons_per_atom": 2.7, "centre_eV": -5.88, "lower_mark_eV": -8.5, "upper_mark_eV": -3.8}, "N 2p": {"electrons_per_atom": 3.0, "centre_eV": -5.33, "lower_mark_eV": -9.3, "upper_mark_eV": -2.2}, "H 1s": {"electrons_per_atom": 0.6, "centre_eV": -5.81, "lower_mark_eV": -9.6, "upper_mark_eV": -4.1}, "S 3p": {"electrons_per_atom": 3.8, "centre_eV": -4.56, "lower_mark_eV": -7.6, "upper_mark_eV": -1.4}}, "shares_within_0.3_eV_of_the_valence_band_top_percent": {"Cu 3d": 67, "S 3p": 13, "N 2p": 12, "C 2p": 2, "the rest": 5}, "shares_within_0.3_eV_of_the_conduction_band_bottom_percent": {"N 2p": 82, "Cu 3d": 4, "C 2p": 3, "S 3p": 2, "H 1s": 1, "the rest": 8}, "shares_of_the_highest_filled_state_percent": {"Cu 3d": 56, "S 3p": 24, "N 2p": 12, "C 2p": 4, "the rest": 3}, "shares_of_the_lowest_empty_state_percent": {"N 2p": 79, "C 2p": 6, "Cu 3d": 4, "S 3p": 1, "H 1s": 1, "the rest": 9}}, "structure": {"cell": {"a": 8.623, "b": 6.416, "c": 10.686, "beta": 106.98}, "sites": [["Cu", "4e", 0.008, 0.0877, 0.3465], ["C", "4e", 0.1744, 0.0091, 0.1435], ["C", "4e", 0.3543, 0.6819, 0.1021], ["C", "4e", 0.4837, 0.2096, 0.8731], ["N", "4e", 0.0582, 0.1956, 0.6192], ["N", "4e", 0.0965, 0.1416, 0.2013], ["N", "4e", 0.111, 0.233, 0.5169], ["N", "4e", 0.1853, 0.0818, 0.0296], ["H", "4e", 0.2755, 0.7051, 0.0027], ["H", "4e", 0.3684, 0.5147, 0.12], ["H", "4e", 0.408, 0.2376, 0.7733], ["H", "4e", 0.4186, 0.2308, 0.4393], ["H", "4e", 0.5012, 0.542, 0.6108], ["S", "4e", 0.2419, 0.7323, 0.7134]], "relaxed_in": "r²SCAN+rVV10", "starting_structure": "a measured one from the Crystallography Open Database"}, "ground_state": {"method": "r²SCAN+rVV10", "program": "our DFT code", "energy_above_hull_meV_per_atom": 279, "magnetic_order": "none"}, "run_times": {"this_property": ["Our DFT code, r²SCAN+rVV10 single point with density of states (56 atoms, 36 k-points, 378-point k-mesh for the density of states): 99 s on 16 vCPUs (AMD EPYC)."]}}